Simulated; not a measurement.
{"subject": "GaAs with F on 3.12% of the As sites (6.9×10²⁰ cm⁻³)", "series": ["Dopants on 3.12% of the As sites of GaAs (6.9×10²⁰ cm⁻³)", "F on As in GaAs"], "host": {"name": "GaAs", "space_group": "F-43m", "conventional_vectors_ang": {"a": [5.668, 0.0, 0.0], "b": [0.0, 5.668, 0.0], "c": [0.0, 0.0, 5.668]}, "about": "Its lattice was relaxed beforehand in our DFT code, with r²SCAN.", "conduction_edge_at": "Γ", "valence_edge_at": "Γ"}, "cell": {"about": "One neutral dopant in a periodic cell with the undoped lattice, so the dopants form an ordered array, all of them substitutional, with no pairs, clusters or compensating defects. It doesn't show whether so much can be dissolved, or how much of it would be active in a real sample. In particular, one neutral dopant can't form a negative DX centre by taking another's electron.", "formula": "Ga32As31F", "nearest_dopants_apart_ang": 11.3, "vectors_ang": [[11.336, 0.0, 0.0], [0.0, 11.336, 0.0], [0.0, 0.0, 11.336]]}, "structure": {"method": "r²SCAN in VASP 6.6.1 (our patched build), on a k-mesh of 3×3×3, through Γ, with our own optimiser. PBEsol first relaxed 6 starts with no symmetry in a cell of 64 atoms: the dopant on its site, with its neighbours moved out or in, with a bond broken in either of two ways, and shaken. r²SCAN then relaxed the lowest few there, each with the symmetry that it nearly had, and the best once more with no symmetry and a bond stretched. That search was repeated in a cell of 32 atoms, where free electrons cost more, and its best form, if new, was tried too. A form with less symmetry is taken only if it's lower by about 0.03 eV. In r²SCAN, a dopant whose valence differs from the replaced atom's began with a moment, and unless one is given lost it, or was lower without it. A hybrid's own relaxation, which wasn't run, might trap a carrier that this leaves free.", "known_error": "The search can miss a lower form for a dopant with two or more spare electrons. ", "site": "As site, beside 4 Ga", "point_group": "mm2", "keeps_the_site's_symmetry": false, "dopant's_move_ang": 1.18, "bonds_ang": ["Ga 2.038", "Ga 2.038", "Ga 3.020", "Ga 3.020"], "the_replaced_atom's_bonds_ang": ["Ga 2.454", "Ga 2.454", "Ga 2.454", "Ga 2.454"], "atoms_near_the_dopant_ang": ["F 0.000 0.000 0.000", "Ga 1.402 0.471 -1.402", "Ga -1.402 0.471 1.402", "Ga 0.999 -2.670 0.999", "Ga -0.999 -2.670 -0.999", "As 0.045 1.719 2.878", "As -0.045 1.719 -2.878", "As 2.878 1.719 0.045", "As -2.878 1.719 -0.045", "Ga 1.429 3.135 1.429", "Ga -1.429 3.135 -1.429", "As 2.637 -1.282 2.637", "As -2.637 -1.282 -2.637", "As 2.750 -1.147 -2.751", "As -2.751 -1.147 2.750"], "other_forms": [{"energy_over_it_eV": 0.52, "site": "As site, beside 4 Ga", "point_group": "3m", "keeps_the_site's_symmetry": false, "dopant's_move_ang": 0.94, "bonds_ang": ["Ga 2.240", "Ga 2.240", "Ga 2.240", "Ga 2.979"]}, {"energy_over_it_eV": 0.86, "site": "As site, beside 4 Ga", "point_group": "-43m", "keeps_the_site's_symmetry": true, "dopant's_move_ang": 0.0, "bonds_ang": ["Ga 2.337", "Ga 2.337", "Ga 2.337", "Ga 2.337"]}]}, "lattice_strain": {"method": "r²SCAN in VASP 6.6.1 (our patched build): the doped cell's stress, less the undoped cell's and corrected for the plane waves' cutoff and the forces left on its atoms, over the host's stiffness. This is the strain that would free the cell, to first order, averaged over the dopant's orientations. It includes the free carriers' own effect. The bands below are at the undoped lattice, and the gap's further change is the undoped host's under this strain, in r²SCAN.", "known_error": "Against measured lattices, for 17 dopants in Si, Ge, diamond, GaAs, GaSb and two oxides, the median error in the strain over the dopants' density was 0.25 Å³, or 9%, with every sign right, which passed our check. In those oxides, Nb's in SrTiO₃ was 1% too large, and Sn's in In₂O₃ 37% too small. It has no layered host.", "mean_linear_strain_percent": -0.277, "linear_strain_over_the_dopants'_density_ang3": -4.03, "gap's_further_change_eV": 0.066}, "bands": {"method": "Each method is a self-consistent run in VASP 6.6.1 (our patched build) on the structure above, with a Gaussian smearing of 0.08 eV and no spin–orbit coupling. Our own script unfolds its orbitals by projecting them on the host's Bloch states. A doped cell's band edge is where most of the weight of the host's edge state has gone, so the dopant's own states may lie in the gap beyond it. Where the dopant splits degenerate states, an edge or valley is the mean of those that fold onto one k-point of the cell. Changes are from the same cell with no dopant, and an edge's own shift is against the mean potential at the cores of the host's atoms beyond the dopant's neighbours. A share on an atom is that of the weight within all the atoms' spheres. Carriers count as free where over half of their orbital (or 35%, if that gives a whole number of them) lies on the host's few states nearest the edge, or nearly all on its nearest dozen, and the edge itself holds some. Two filled orbitals that share one such state evenly count as one. The plane waves reach 430 eV, with the PAW files As_GW, F and Ga_d_GW.", "known_error": "Which of a dopant's carriers are bound, and its own levels, weren't checked against measurements, and one dopant in a cell can't be a mixture of charge states. Mo on 6.25% of In₂O₃'s In sites has no free electrons here in HSE06, though measured Mo-doped films have 2 to 5×10²⁰ cm⁻³. In our tests on F in ZnO and Al in Si, a cutoff of 620 eV with finer grids moved the meta-GGAs' change of gap, Fermi level and mass by at most 1%. For Al in 54 atoms of Si, a finer k-mesh moved HSE06's by 3%, 1% and under 1%. The array's shape matters. For 147 dopants in two shapes of cell, scaled to one concentration, r²SCAN's change of gap differed by a median of 0.012 eV (28% of it), and for one in ten by over 0.04 eV, or more than its own size. ", "HSE06, a screened hybrid": {"k_mesh": "2×2×2, shifted off Γ", "spin": "It was run without spin.", "outcome": "It gives no free carriers.", "undoped_gap_eV": 1.304, "gap_change_eV": 0.195, "conduction_edge": {"shift_eV": 0.108, "weight_kept_percent": 80, "on_the_dopant_percent": 0.1}, "valence_edge": {"shift_eV": -0.088, "weight_kept_percent": 87, "on_the_dopant_percent": 0.3, "split_between": [{"shift_eV": -0.135, "weight_percent": 57}, {"shift_eV": 0.002, "weight_percent": 30}]}, "gap_between_the_cell's_filled_and_empty_bands_at_the_k_points_run_eV": 1.345, "next_valleys": [{"band": "conduction", "at": "L", "from_the_edge_when_undoped_eV": 0.411, "change_eV": -0.118}], "notes": ["The cell's own gap is narrower than that between these edges, since other states lie between them."]}, "r²SCAN, a meta-GGA": {"k_mesh": "3×3×3, through Γ", "spin": "It was run without spin.", "outcome": "It gives no free carriers.", "gap_change_eV": 0.213, "conduction_edge": {"shift_eV": 0.121, "weight_kept_percent": 79, "on_the_dopant_percent": 0.1}, "valence_edge": {"shift_eV": -0.093, "weight_kept_percent": 86, "on_the_dopant_percent": 0.4, "split_between": [{"shift_eV": -0.136, "weight_percent": 56}, {"shift_eV": -0.012, "weight_percent": 30}]}, "gap_between_the_cell's_filled_and_empty_bands_at_the_k_points_run_eV": 1.027, "next_valleys": [{"band": "conduction", "at": "L", "from_the_edge_when_undoped_eV": 0.409, "change_eV": -0.125}], "notes": ["The cell's own gap is narrower than that between these edges, since other states lie between them."]}, "TASK, a meta-GGA made for band gaps": {"k_mesh": "3×3×3, through Γ", "spin": "It was run without spin.", "outcome": "It gives no free carriers.", "gap_change_eV": 0.162, "conduction_edge": {"shift_eV": 0.081, "weight_kept_percent": 81, "on_the_dopant_percent": 0.1}, "valence_edge": {"shift_eV": -0.081, "weight_kept_percent": 87, "on_the_dopant_percent": 0.3, "split_between": [{"shift_eV": -0.134, "weight_percent": 57}, {"shift_eV": 0.017, "weight_percent": 30}]}, "gap_between_the_cell's_filled_and_empty_bands_at_the_k_points_run_eV": 1.379, "next_valleys": [{"band": "conduction", "at": "L", "from_the_edge_when_undoped_eV": 0.337, "change_eV": -0.11}], "notes": ["The cell's own gap is narrower than that between these edges, since other states lie between them."]}, "LAK, a meta-GGA made for gaps and bonding": {"k_mesh": "3×3×3, through Γ", "spin": "It was run without spin.", "outcome": "It gives no free carriers.", "gap_change_eV": 0.141, "conduction_edge": {"shift_eV": 0.06, "weight_kept_percent": 74, "on_the_dopant_percent": 0.1}, "valence_edge": {"shift_eV": -0.081, "weight_kept_percent": 87, "on_the_dopant_percent": 0.4, "split_between": [{"shift_eV": -0.128, "weight_percent": 56}, {"shift_eV": 0.006, "weight_percent": 30}]}, "gap_between_the_cell's_filled_and_empty_bands_at_the_k_points_run_eV": 1.262, "next_valleys": [{"band": "conduction", "at": "L", "from_the_edge_when_undoped_eV": 0.269, "change_eV": -0.086}], "notes": ["The cell's own gap is narrower than that between these edges, since other states lie between them."]}, "agreement": "The methods agree on the number of free carriers. At the undoped lattice the gap widens in HSE06, r²SCAN, TASK and LAK."}, "run_times": ["PBEsol relaxation of a doped cell in VASP, 12 runs (32 to 64 atoms): 111 to 908 s each on 8 vCPUs (AMD EPYC).", "r²SCAN relaxation of a doped cell in VASP, 6 runs (32 to 64 atoms): 686 to 6,635 s each on 32 vCPUs (AMD EPYC, Intel Xeon).", "r²SCAN relaxation of a doped cell in VASP, 5 runs (32 atoms): 928 to 1,906 s each on 16 vCPUs (AMD EPYC, Intel Xeon).", "r²SCAN bands of the doped cell in VASP (64 atoms): 976 s on 32 vCPUs (AMD EPYC).", "r²SCAN bands of the undoped cell in VASP (64 atoms): 601 s on 32 vCPUs (AMD EPYC).", "TASK bands of the doped cell in VASP (64 atoms): 1,042 s on 32 vCPUs (Intel Xeon).", "TASK bands of the undoped cell in VASP (64 atoms): 618 s on 32 vCPUs (Intel Xeon).", "LAK bands of the doped cell in VASP (64 atoms): 803 s on 32 vCPUs (AMD EPYC).", "LAK bands of the undoped cell in VASP (64 atoms): 579 s on 32 vCPUs (Intel Xeon).", "HSE06 bands of the doped cell in VASP (64 atoms): 6,434 s on 32 vCPUs (AMD EPYC).", "HSE06 bands of the undoped cell in VASP (64 atoms): 5,250 s on 32 vCPUs (Intel Xeon).", "r²SCAN stress of the doped cell in VASP (64 atoms): 1,153 s on 32 vCPUs (AMD EPYC).", "r²SCAN stress of the undoped cell in VASP (64 atoms): 795 s on 32 vCPUs (AMD EPYC)."]}